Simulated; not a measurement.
{"material": "amorphous SiO₂/largely crystalline HfO₂ with an oxide layer of 75% Ca and 25% Mg", "family": "dipole layers between amorphous silica and largely crystalline hafnia", "design": {"dopant": "Ca", "codopant": "Mg", "share": 25}, "added_cations_1e14_per_cm2": {"Ca": 5.44, "Mg": 1.81}, "method": "Learned potentials made this structure. NEP89 quenched the two films, and PET-MAD relaxed them, and then, with every mass set to 25 u, melted the middle of the stack at 5000 K, held it at 3200 K for 4.5 ps, cooled it to 1400 K in 9 ps and then to 100 K, and relaxed it. r²SCAN at 500 eV (PAW, Γ point, dipole correction) then relaxed it for up to 12 steps, towards 0.12 eV/Å. Atoms tagged 0 stayed where the potentials put them, and those tagged 2 moved as one body. The undoped stacks' and crystalline oxides' values were calculated beforehand in the DFT code, with the same PAW files. A threshold shift is the vacuum step of a blank, which is the same stack with a layer of HfO₂, less this stack's.", "check_against_measurements": "This method missed its check: for six elements, differences between mean shifts were 0.32 V off, where 0.25 was allowed and predicting no change gives 0.44. That supports a large change's direction, and not its size. The other quantities are unchecked. No measured shift was compared for Ca.", "limits": "There is no silicon channel, gate metal or fixed charge, and the layer was put at the interface by hand. The potentials have no explicit long-range electrostatics. PET-MAD's energies favour large dipoles more than r²SCAN's do, so it probably exaggerates differences between layers. The slab's free faces can set its gap. The melt's height is fixed by an assumed volume for each oxide, which the added thickness mostly repeats.", "note": "This is one small glass. Its step scatters from glass to glass by 0.6 to 1.2 V, depending on the layer, so only the mean of many is a prediction. A state's shares are as the DFT code divides it among the atoms, and another division would give other shares.", "zero_of_the_shifts": "The blank only adds HfO₂ to HfO₂, which should shift nothing, yet its vacuum step lies 0.26 ± 0.05 V from that of the stack with no layer, for an unknown cause. So the zero of these shifts is unsure by about that much, and those from the blank were mostly more negative than the measured ones.", "threshold_shift_of_all_cells_V": {"mean": -0.756, "standard_error": 0.079, "cells": 127, "mean_from_the_stack_with_no_layer": -0.495}, "r2SCAN": {"vacuum_step_hafnia_less_silica_eV": -1.167, "slab_gap_eV": 4.537, "highest_filled_state_shares": {"O": 0.95, "Si": 0.0, "Hf": 0.04, "Ca": 0.01, "Mg": 0.0}, "lowest_empty_state_shares": {"O": 0.39, "Si": 0.0, "Hf": 0.61, "Ca": 0.0, "Mg": 0.0}, "threshold_shift_V": 0.065, "largest_force_left_eV_per_angstrom": 0.08, "dopants": {"Ca": {"effective_coordination_number": 5.04, "oxygen_bond_angstrom": 2.383, "share_of_its_oxygens_on_Si": 0.72, "share_of_its_oxygens_on_Hf": 0.44}, "Mg": {"effective_coordination_number": 4.65, "oxygen_bond_angstrom": 2.023, "share_of_its_oxygens_on_Si": 0.5, "share_of_its_oxygens_on_Hf": 0.5}}, "Si_O_Si_bridges": 41, "oxygens_on_one_Si": 14, "O_O_bonds": 0}, "structure_from_the_learned_potentials": {"cell_angstrom": [10.5, 10.5, 28.0], "elements": "O Si O Si O O Si Si O Si O Si O O O O Si O O O O Si Si O O O Si O O O O O Si O O O O Si O O O O Si O O Si Si Si O O O Si O O Si O O O O O O Si Si O O O O O Si Si Si Si O O O O O Hf O Hf O Hf O O O O Hf O O O Hf O O O Hf Hf O O O O O Hf O O O Hf O O O O O Hf Hf Hf Hf Hf Hf O O Hf O O O O Hf Hf O Hf O O Hf O Hf O O O O Hf Hf Hf O O O O Ca O O O Ca O Mg Ca Ca O Ca O O Ca Mg O", "tags": "1100011110000011101010000110011010101000100101000000110010011111111111001212111211112212122112111112212212221221121221222122121222221111221212111111111111111111", "positions_angstrom": [[0.812, 0.296, 14.146], [4.78, 1.541, 12.568], [5.775, 4.204, 5.33], [0.482, 7.724, 5.973], [7.397, 4.171, 7.34], [2.681, 3.701, 9.766], [7.103, 1.341, 10.478], [0.528, 9.302, 14.598], [3.359, 2.121, 12.155], [7.151, 4.893, 5.893], [1.87, 5.605, 8.208], [2.647, 4.184, 8.219], [4.549, 8.046, 6.231], [10.038, 4.964, 7.204], [6.903, 2.512, 9.391], [7.433, 5.36, 10.014], [6.326, 6.476, 9.619], [0.224, 9.252, 5.429], [7.27, 7.832, 9.695], [6.677, 8.81, 7.344], [5.985, 1.865, 11.547], [1.114, 0.074, 5.881], [10.056, 5.0, 5.573], [2.691, 8.866, 8.134], [0.391, 0.531, 7.249], [2.608, 6.671, 11.991], [4.318, 6.369, 12.055], [0.072, 7.45, 7.548], [1.223, 1.496, 5.1], [10.095, 6.05, 9.703], [0.612, 2.502, 11.53], [8.544, 4.627, 5.069], [2.641, 9.364, 9.66], [0.797, 4.043, 5.093], [5.07, 6.242, 10.621], [3.434, 2.932, 5.384], [7.066, 10.392, 9.732], [5.918, 7.465, 6.862], [4.088, 4.281, 7.483], [10.306, 6.548, 5.091], [4.945, 10.41, 12.711], [8.363, 1.619, 7.434], [0.286, 5.98, 8.229], [9.368, 3.646, 9.943], [2.669, 10.062, 5.934], [7.217, 5.306, 15.55], [9.507, 0.617, 8.057], [7.537, 9.067, 8.689], [5.611, 6.534, 8.154], [2.092, 7.518, 5.921], [8.942, 9.605, 8.162], [4.738, 3.371, 6.287], [8.43, 1.711, 11.402], [9.992, 1.15, 9.499], [7.131, 2.637, 7.824], [1.788, 3.089, 7.346], [6.164, 4.041, 15.383], [5.706, 2.26, 7.057], [6.842, 6.506, 5.925], [5.541, 5.378, 19.26], [2.427, 0.393, 9.638], [9.804, 2.259, 10.651], [4.292, 9.106, 12.074], [4.957, 7.746, 12.657], [4.074, 9.008, 10.476], [0.551, 8.125, 13.235], [5.13, 2.047, 14.055], [1.489, 8.561, 10.591], [1.758, 8.109, 12.12], [8.989, 5.124, 10.491], [1.808, 2.898, 5.709], [3.081, 8.616, 6.569], [8.058, 2.111, 14.491], [2.025, 8.952, 22.927], [0.098, 2.915, 17.159], [5.525, 8.949, 22.923], [5.419, 7.87, 19.083], [0.404, 6.594, 18.836], [8.952, 5.746, 19.086], [3.776, 2.552, 22.489], [1.956, 0.146, 19.282], [3.843, 1.488, 18.716], [6.72, 5.815, 17.054], [4.534, 2.457, 16.84], [3.778, 4.021, 21.098], [7.277, 4.02, 21.107], [5.52, 4.036, 17.664], [2.034, 6.508, 22.872], [2.101, 7.828, 19.039], [0.275, 4.024, 21.111], [7.274, 2.547, 22.494], [10.39, 8.314, 17.979], [5.55, 0.118, 19.084], [9.024, 6.508, 22.879], [3.751, 6.659, 18.712], [0.29, 1.588, 18.749], [9.57, 8.934, 15.262], [7.694, 0.647, 17.068], [2.052, 5.33, 19.255], [2.029, 3.7, 22.919], [7.279, 1.295, 20.908], [5.394, 9.35, 17.498], [3.783, 6.55, 20.913], [0.267, 1.298, 20.913], [0.48, 5.565, 17.163], [5.528, 5.139, 21.395], [0.273, 9.27, 21.114], [7.278, 6.548, 20.917], [7.417, 8.441, 17.613], [3.774, 9.27, 21.107], [9.023, 3.699, 22.927], [6.567, 1.764, 15.682], [1.805, 4.105, 17.154], [3.776, 7.801, 22.5], [1.916, 9.284, 17.659], [0.275, 7.803, 22.507], [9.025, 5.14, 21.403], [0.328, 0.262, 17.167], [5.526, 1.256, 22.859], [7.275, 7.8, 22.503], [3.774, 1.295, 20.908], [9.032, 0.12, 19.196], [7.277, 9.267, 21.109], [5.526, 6.506, 22.873], [9.066, 9.618, 17.216], [0.274, 2.552, 22.497], [2.174, 2.632, 18.59], [5.526, 10.384, 21.39], [0.277, 6.55, 20.922], [9.023, 8.951, 22.931], [2.023, 10.387, 21.396], [5.522, 3.698, 22.92], [7.097, 6.81, 18.815], [1.892, 3.611, 15.226], [7.312, 3.082, 17.343], [9.109, 2.742, 19.182], [2.023, 1.26, 22.864], [9.023, 10.387, 21.397], [7.472, 1.671, 18.873], [2.028, 5.14, 21.397], [5.638, 10.36, 15.75], [9.021, 1.257, 22.87], [3.509, 0.064, 17.282], [5.523, 2.677, 19.177], [3.431, 0.012, 14.943], [8.782, 4.92, 15.669], [3.747, 5.106, 17.199], [7.09, 6.186, 14.231], [7.374, 3.656, 13.027], [1.747, 8.898, 15.608], [9.128, 4.183, 17.558], [10.409, 2.153, 15.012], [4.016, 3.927, 14.784], [3.809, 8.089, 17.2], [2.164, 4.249, 11.911], [4.277, 4.98, 12.815], [9.082, 5.208, 12.101], [9.232, 6.636, 14.036], [2.258, 1.932, 10.53], [2.812, 9.166, 12.786]]}, "structure_after_r2SCAN": {"cell_angstrom": [10.5, 10.5, 28.0], "elements": "O Si O Si O O Si Si O Si O Si O O O O Si O O O O Si Si O O O Si O O O O O Si O O O O Si O O O O Si O O Si Si Si O O O Si O O Si O O O O O O Si Si O O O O O Si Si Si Si O O O O O Hf O Hf O Hf O O O O Hf O O O Hf O O O Hf Hf O O O O O Hf O O O Hf O O O O O Hf Hf Hf Hf Hf Hf O O Hf O O O O Hf Hf O Hf O O Hf O Hf O O O O Hf Hf Hf O O O O Ca O O O Ca O Mg Ca Ca O Ca O O Ca Mg O", "tags": "1100011110000011101010000110011010101000100101000000110010011111111111001212111211112212122112111112212212221221121221222122121222221111221212111111111111111111", "positions_angstrom": [[0.825, -0.024, 13.994], [4.746, 1.339, 12.433], [5.775, 4.204, 5.33], [0.482, 7.724, 5.973], [7.397, 4.171, 7.34], [2.643, 3.65, 9.747], [7.082, 1.327, 10.458], [0.562, 8.972, 14.422], [3.357, 2.016, 12.076], [7.151, 4.893, 5.893], [1.87, 5.605, 8.208], [2.647, 4.184, 8.219], [4.549, 8.046, 6.231], [10.038, 4.964, 7.204], [6.885, 2.51, 9.386], [7.527, 5.328, 9.883], [6.379, 6.425, 9.586], [0.224, 9.252, 5.429], [7.276, 7.818, 9.686], [6.677, 8.81, 7.344], [6.006, 1.872, 11.559], [1.114, 0.074, 5.881], [10.056, 5.0, 5.573], [2.691, 8.866, 8.134], [0.391, 0.531, 7.249], [2.711, 6.461, 11.906], [4.412, 6.154, 12.016], [0.072, 7.45, 7.548], [1.223, 1.496, 5.1], [10.131, 6.019, 9.709], [0.592, 2.417, 11.558], [8.544, 4.627, 5.069], [2.736, 9.203, 9.683], [0.797, 4.043, 5.093], [5.188, 6.03, 10.603], [3.434, 2.932, 5.384], [7.054, 10.384, 9.711], [5.918, 7.465, 6.862], [4.088, 4.281, 7.483], [10.306, 6.548, 5.091], [5.053, 10.231, 12.335], [8.363, 1.619, 7.434], [0.286, 5.98, 8.229], [9.436, 3.574, 9.83], [2.669, 10.062, 5.934], [7.243, 4.895, 15.339], [9.507, 0.617, 8.057], [7.537, 9.067, 8.689], [5.611, 6.534, 8.154], [2.092, 7.518, 5.921], [8.942, 9.605, 8.162], [4.738, 3.371, 6.287], [8.432, 1.696, 11.341], [10.059, 1.09, 9.498], [7.131, 2.637, 7.824], [1.788, 3.089, 7.346], [6.219, 3.617, 15.122], [5.706, 2.26, 7.057], [6.842, 6.506, 5.925], [5.57, 4.901, 19.02], [2.718, 0.234, 9.877], [9.82, 2.218, 10.619], [4.388, 8.854, 11.943], [5.049, 7.54, 12.617], [4.146, 8.618, 10.364], [0.611, 7.849, 13.074], [4.994, 1.596, 14.002], [1.544, 8.383, 10.515], [1.85, 7.885, 12.018], [9.035, 5.036, 10.417], [1.808, 2.898, 5.709], [3.081, 8.616, 6.569], [8.037, 1.684, 14.234], [2.056, 8.448, 22.672], [0.151, 2.41, 16.847], [5.556, 8.446, 22.668], [5.44, 7.386, 18.828], [0.413, 6.107, 18.591], [8.973, 5.249, 18.853], [3.806, 2.048, 22.234], [2.002, -0.336, 19.043], [3.894, 1.002, 18.482], [6.774, 5.33, 16.855], [4.57, 1.973, 16.629], [3.809, 3.518, 20.843], [7.308, 3.516, 20.852], [5.564, 3.551, 17.456], [2.064, 6.005, 22.616], [2.122, 7.321, 18.799], [0.305, 3.52, 20.855], [7.305, 2.043, 22.238], [10.411, 7.809, 17.718], [5.588, -0.37, 18.822], [9.055, 6.004, 22.623], [3.779, 6.171, 18.456], [0.355, 1.111, 18.493], [9.602, 8.559, 15.049], [7.724, 0.18, 16.822], [2.066, 4.824, 18.972], [2.059, 3.196, 22.664], [7.31, 0.791, 20.652], [5.41, 8.851, 17.236], [3.814, 6.046, 20.658], [0.298, 0.794, 20.657], [0.447, 5.061, 16.924], [5.558, 4.635, 21.14], [0.303, 8.766, 20.858], [7.309, 6.044, 20.661], [7.461, 7.963, 17.387], [3.804, 8.766, 20.851], [9.054, 3.195, 22.672], [6.594, 1.296, 15.443], [1.809, 3.647, 16.912], [3.807, 7.297, 22.245], [1.941, 8.795, 17.439], [0.306, 7.299, 22.252], [9.056, 4.636, 21.148], [0.377, -0.244, 16.984], [5.557, 0.752, 22.604], [7.306, 7.296, 22.248], [3.805, 0.791, 20.652], [9.05, -0.373, 18.957], [7.308, 8.763, 20.854], [5.557, 6.002, 22.618], [9.092, 9.164, 17.015], [0.304, 2.048, 22.242], [2.213, 2.142, 18.32], [5.557, 9.88, 21.135], [0.308, 6.047, 20.666], [9.054, 8.447, 22.676], [2.054, 9.883, 21.141], [5.553, 3.194, 22.665], [7.133, 6.346, 18.588], [1.896, 3.326, 14.932], [7.341, 2.612, 17.097], [9.166, 2.254, 18.9], [2.054, 0.756, 22.609], [9.054, 9.883, 21.142], [7.516, 1.193, 18.627], [2.059, 4.636, 21.142], [5.668, 9.878, 15.503], [9.052, 0.753, 22.615], [3.558, -0.437, 17.07], [5.57, 2.199, 18.96], [3.454, -0.249, 14.796], [8.799, 4.449, 15.358], [3.789, 4.615, 16.942], [7.09, 5.876, 14.1], [7.419, 3.444, 12.916], [1.786, 8.515, 15.391], [9.174, 3.698, 17.274], [10.406, 1.898, 14.61], [4.052, 3.604, 14.647], [3.828, 7.578, 16.949], [2.197, 4.083, 12.014], [4.357, 4.769, 12.776], [9.097, 5.012, 12.023], [9.217, 6.406, 13.888], [2.232, 1.858, 10.443], [2.916, 8.948, 12.679]]}, "run_times": ["melt and quench of 2 cells with the learned potential PET-MAD, 64 runs (160 atoms): 1,933 to 5,438 s each on 4 vCPUs (AMD EPYC, Intel Xeon).", "r²SCAN relaxation, 127 runs (160 atoms): 93 to 488 s each on 16 vCPUs (AMD EPYC, Intel Xeon).", "HSE06 single point, 4 runs (160 atoms): 426 to 916 s each on 16 vCPUs (AMD EPYC, Intel Xeon)."]}